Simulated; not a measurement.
{"formula": "BSb", "space_group": "F-43m", "property": "relaxed structure and ground state", "method": {"name": "BLYP", "program": "dft", "in_general": "The crystal is relaxed with density functional theory in a plane-wave PAW code, using BLYP, a GGA functional, with spin. DFT starts from a learned potential's guess (PET-MAD or PET-OMat) where that lies near the starting structure, and from the starting structure too where the guess goes far. A few collinear magnetic orders are tried wherever a moment survives, and the relaxation keeps the starting symmetry unless such an order lowers it. All this is at 0 K, for perfectly ordered crystals, without zero-point energy, spin–orbit coupling, a Hubbard U or long-range dispersion forces."}, "structure": {"cell": {"a": 5.355}, "sites": [["B", "4a", 0, 0, 0], ["Sb", "4c", 0.25, 0.25, 0.25]], "relaxed_in": "BLYP", "starting_structure": "a calculated one from the Materials Project", "before_relaxation": {"space_group": "F-43m", "cell": {"a": 5.282}, "sites": [["B", "4a", 0, 0, 0], ["Sb", "4c", 0.25, 0.25, 0.25]]}}, "values": {"volume_Å3_per_atom": 19.19, "density_g_per_cm3": 5.73, "formation_energy_eV_per_atom": 0.405, "band_gap_eV": 0.99, "least_direct_gap_eV": 2.01, "magnetic_order": "none"}, "notes_on_the_results": {"notes": ["Relaxed BSb: space group F-43m, 2 atoms in the primitive cell, 19.19 Å³ per atom, 5.73 g/cm³", "Neighbours: B has 4 Sb at 2.32 Å. Sb has 4 B at 2.32 Å [SbB₄ tetrahedron]. The shortest Sb–Sb distance is 3.79 Å.", "Formation energy: 0.405 eV per atom, from α-rhombohedral B (space group R-3m) and rhombohedral Sb (space group R-3m).", "Magnetism: no moments survive from a start with parallel spins.", "Band gap (BLYP): 0.99 eV, indirect, from Γ to a point near k = (0.85, 0, 0). The least direct gap is 2.01 eV, at Γ. Here k is in the reciprocal axes of the conventional cell."]}, "run_times": {"this_calculation": ["The learned potential PET-MAD, first guess at the structure, which DFT may not use (2 atoms): 13 s on 4 vCPUs (AMD EPYC).", "BLYP single point, 2 runs (2 atoms): 4 s (1,024 k-points) and 7 s (6×6×6 k-mesh, spin-polarised) on 4 vCPUs (Intel Xeon).", "BLYP relaxation (2 atoms, 8×8×8 k-mesh, 5 steps): 16 s on 4 vCPUs (Intel Xeon).", "BLYP single point with band energies, 3 runs (2 atoms, 6×6×6 k-mesh): from 5 s (bands at 8 k-points) to 13 s (bands at 6 k-points) on 4 vCPUs (Intel Xeon), summing to 26 s.", "Together these used 4.4 vCPU-minutes."]}}